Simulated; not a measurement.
{"formula": "Tl5At2F3", "space_group": "C2/m", "property": "band gap", "method": {"name": "HSE06, without phonons or spin–orbit coupling, but for the values that name the coupling", "program": "dft", "known_error": "In our tests on ten halides of Tl or Pb, HSE06 without spin–orbit coupling missed the measured gap by 0.3 eV on average, either way."}, "notes": ["HSE06's band edges were sought on its k-mesh, at points where the ground state's bands lie at or near their edges, and where its own levels pointed to a narrower gap. So a place that symmetry doesn't fix is usually taken from those bands, and is only rough.", "The change that spin–orbit coupling makes to the gap is from HSE06 made self-consistent with it.", "In our tests on five halides of Tl or Pb, HSE06's gap with the coupling was 0.4 to 1.0 eV narrower than the measured one.", "Coordinates of k are in the reciprocal axes of the conventional cell.", "The remaining notes are on the crystal's structure and ground state.", "Nearly all the compounds of At from which the hull is built are copies of like elements' compounds, so a missing competing phase is likelier than usual.", "Spin–orbit coupling, left out unless a result names it, is strong in At. In our r²SCAN tests it raised four astatides' formation energies by 0.2 eV per At atom, lowered KAtF₄'s by as much, and narrowed the astatides' gaps by up to 0.9 eV."], "caution": "The crystal's structure or ground state is in some doubt; see the notes after the results.", "structure": {"cell": {"a": 12.461, "b": 4.988, "c": 9.121, "beta": 94.43}, "sites": [["Tl", "2a", 0, 0, 0], ["Tl", "4i", 0.1364, 0, 0.4427], ["Tl", "4i", 0.4009, 0, 0.2573], ["At", "4i", 0.329, 0, 0.8358], ["F", "2d", 0, 0.5, 0.5], ["F", "4i", 0.035, 0, 0.6944]], "relaxed_in": "r²SCAN+rVV10", "starting_structure": "a guess, made by putting other elements into another crystal's structure, with its cell estimated from like compounds, by learned potentials and a fit to DFT's volumes"}, "values": {"band_gap_eV": 2.2, "gap_type": "indirect", "valence_top_at": "zone-boundary point k = (1, 0, −0.5)", "conduction_bottom_at": "near k = (0, 0.42, 0.5)", "least_direct_gap_eV": 2.54, "least_direct_gap_at": "near k = (0, 0.42, 0.5)", "band_gap_with_spin_orbit_eV": 1.55, "least_direct_gap_with_spin_orbit_eV": 2.01}, "ground_state": {"method": "r²SCAN+rVV10", "program": "dft", "energy_above_hull_meV_per_atom": 32, "band_gap_eV": 1.87, "band_gap_with_spin_orbit_eV": 1.27, "magnetic_order": "none"}, "notes_on_the_results": {"notes": ["The remaining notes are on the crystal's structure and ground state.", "The crystal's relaxation moved far from the starting structure."]}, "run_times": {"this_property": ["HSE06 single point with band energies, 2 runs (10 atoms): 19 s (15 k-points, bands at 3 k-points) and 43 s (30 k-points, bands at 7 k-points) on 16 vCPUs (Intel Xeon).", "HSE06+SOC single point with band energies (10 atoms, 15 k-points, bands at 3 k-points): 4.8 min on 16 vCPUs (Intel Xeon).", "Together these used 93 vCPU-minutes."]}}